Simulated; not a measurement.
{"formula": "HgSnBi2", "space_group": "I-42d", "property": "band gap", "method": {"name": "HSE06, without phonons or spin–orbit coupling, but for the values that name the coupling", "program": "dft", "known_error": "In our tests HSE06 closed several narrow gaps, of up to 0.3 eV, and an optical one of 0.75 eV. A zero can also be false where the real crystal has a lower symmetry."}, "structure": {"cell": {"a": 6.74, "c": 13.299}, "sites": [["Hg", "4a", 0, 0, 0], ["Sn", "4b", 0, 0, 0.5], ["Bi", "8d", 0.245, 0.25, 0.125]], "relaxed_in": "r²SCAN+rVV10", "starting_structure": "a calculated one from the Alexandria database"}, "values": {"band_gap_eV": 0.0, "band_gap_with_spin_orbit_eV": 0.0}, "ground_state": {"method": "r²SCAN+rVV10", "program": "dft", "energy_above_hull_meV_per_atom": 145, "band_gap_eV": 0.0, "band_gap_with_spin_orbit_eV": 0.0, "magnetic_order": "none"}, "notes_on_the_results": {"notes": ["The valence and conduction bands overlap, by at least 0.29 eV.", "When HSE06 is made self-consistent with spin–orbit coupling, any gap is still under 0.05 eV.", "The remaining notes are on the crystal's structure and ground state.", "Spin–orbit coupling takes the ground state's density of states at the Fermi level from 0.14 to 0.18 per eV per atom."]}, "run_times": {"this_property": ["HSE06 single point with band energies (8 atoms, 75 k-points, bands at 8 k-points): 1.7 min on 16 vCPUs (Intel Xeon).", "HSE06+SOC single point with band energies (8 atoms, 75 k-points, bands at 3 k-points): 4.3 min on 32 vCPUs (Intel Xeon).", "Together these used 2.8 vCPU-hours."]}}